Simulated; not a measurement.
{"material": "amorphous SiO₂/largely crystalline HfO₂ with an oxide layer of 75% Tm and 25% Po", "family": "dipole layers between amorphous silica and largely crystalline hafnia", "design": {"dopant": "Po", "codopant": "Tm", "share": 75}, "added_cations_1e14_per_cm2": {"Po": 1.81, "Tm": 5.44}, "method": "Learned potentials made this structure. NEP89 quenched the two films, and PET-MAD relaxed them, and then, with every mass set to 25 u, melted the middle of the stack at 5000 K, held it at 3200 K for 4.5 ps, cooled it to 1400 K in 9 ps and then to 100 K, and relaxed it. r²SCAN in our DFT code at 500 eV (PAW, Γ point, dipole correction) then relaxed it for up to 12 steps, towards 0.12 eV/Å. Atoms tagged 0 stayed where the potentials put them, and those tagged 2 moved as one body. The undoped stacks' and crystalline oxides' values were calculated beforehand in our DFT code, with the same PAW files. A threshold shift is the vacuum step of a blank, which is the same stack with a layer of HfO₂, less this stack's. The learned potential is poor for open 4f shells, so it melted Lu in place of Tm, and only the DFT relaxation tells the two apart. There Tm is trivalent, with its 4f electrons held in the core, so their levels are left out of the gap.", "check_against_measurements": "This method missed its check: for six elements, differences between mean shifts were 0.32 V off, where 0.25 was allowed and predicting no change gives 0.44. That supports a large change's direction, and not its size. The other quantities are unchecked. No measured shift was compared for Po. No measured shift was compared for Tm.", "limits": "There is no silicon channel, gate metal or fixed charge, and the layer was put at the interface by hand. The potentials have no explicit long-range electrostatics. PET-MAD's energies favour large dipoles more than r²SCAN's do, so it probably exaggerates differences between layers. The slab's free faces can set its gap. The melt's height is fixed by an assumed volume for each oxide, which the added thickness mostly repeats.", "note": "This is one small glass. Its step scatters from glass to glass by 0.6 to 1.2 V, depending on the layer, so only the mean of many is a prediction. A state's shares are as our DFT code divides it among the atoms, and another division would give other shares.", "caution": "Some of these results are doubtful; see the notes after them.", "zero_of_the_shifts": "The blank only adds HfO₂ to HfO₂, which should shift nothing, yet its vacuum step lies 0.26 ± 0.05 V from that of the stack with no layer, for an unknown cause. So the zero of these shifts is unsure by about that much, and those from the blank were mostly more negative than the measured ones.", "threshold_shift_of_all_cells_V": {"mean": -0.529, "standard_error": 0.073, "cells": 125, "mean_from_the_stack_with_no_layer": -0.262}, "r2SCAN": {"vacuum_step_hafnia_less_silica_eV": -0.836, "slab_gap_eV": 3.539, "highest_filled_state_shares": {"O": 0.93, "Si": 0.04, "Hf": 0.01, "Tm": 0.01, "Po": 0.02}, "lowest_empty_state_shares": {"O": 0.47, "Si": 0.0, "Hf": 0.07, "Tm": 0.02, "Po": 0.43}, "threshold_shift_V": -0.955, "largest_force_left_eV_per_angstrom": 0.061, "dopants": {"Po": {"effective_coordination_number": 3.91, "oxygen_bond_angstrom": 2.107, "share_of_its_oxygens_on_Si": 0.0, "share_of_its_oxygens_on_Hf": 0.89}, "Tm": {"effective_coordination_number": 5.23, "oxygen_bond_angstrom": 2.203, "share_of_its_oxygens_on_Si": 0.59, "share_of_its_oxygens_on_Hf": 0.41}}, "Si_O_Si_bridges": 42, "oxygens_on_one_Si": 12, "O_O_bonds": 0}, "structure_from_the_learned_potentials": {"cell_angstrom": [10.5, 10.5, 29.0], "elements": "O O Si O Si O Si O O O O Si O Si O O Si O O O O O O Si O O O O Si O O O Si Si Si O O Si O O Si O Si O O Si Si O O Si O Si Si O Si Si O O O O O O O O O O O Si O O Si Si Hf O O Hf O Hf Hf O O O O O O Hf O Hf O O O O O Hf Hf O Hf Hf O O Hf Hf O O Hf Hf Hf O O Hf O Hf O O O O O O Hf Hf O O O Hf O Hf O O O O O O O O O O O O Hf O O O Hf Hf O Tm O O O O Tm O O O Tm Tm Po O Tm Po O O Tm O O", "tags": "111000110001001010101111110011110111101001001100010100001011100110110101222222112212222211212222122111211211212111222212121211211121111121121121111111111111111111111", "positions_angstrom": [[3.361, 6.677, 14.398], [2.549, 5.541, 9.994], [8.713, 6.258, 10.289], [10.055, 2.446, 8.865], [4.059, 4.326, 5.914], [10.076, 6.903, 7.706], [2.059, 6.91, 10.718], [6.353, 3.015, 10.32], [9.13, 8.247, 5.828], [6.52, 6.773, 7.669], [8.006, 0.011, 5.76], [4.919, 6.61, 10.714], [5.602, 4.932, 5.849], [1.937, 6.441, 5.607], [1.131, 7.646, 9.638], [5.473, 0.71, 6.497], [3.946, 5.385, 13.558], [7.048, 4.171, 7.901], [6.86, 0.762, 11.667], [9.766, 10.467, 7.613], [8.94, 0.341, 10.022], [5.808, 7.815, 10.029], [2.474, 0.994, 10.413], [3.517, 1.566, 9.305], [3.546, 3.159, 9.581], [9.28, 6.653, 11.709], [3.003, 5.303, 5.069], [2.064, 6.485, 7.232], [8.536, 0.456, 11.557], [7.365, 5.35, 10.447], [1.301, 4.034, 8.476], [4.891, 6.096, 12.29], [3.913, 1.186, 6.341], [0.945, 9.905, 15.33], [6.468, 4.409, 9.502], [4.959, 9.389, 13.664], [9.937, 10.091, 14.719], [9.46, 9.825, 6.123], [5.065, 5.319, 9.671], [7.665, 1.368, 7.954], [1.809, 9.397, 5.864], [8.243, 7.581, 9.412], [6.841, 5.403, 6.846], [6.835, 9.361, 7.873], [8.2, 8.741, 19.667], [0.093, 3.842, 9.528], [6.793, 7.977, 8.728], [0.389, 10.054, 5.339], [3.007, 0.001, 5.631], [2.892, 1.27, 11.962], [3.948, 2.685, 5.622], [2.822, 4.412, 8.835], [1.074, 7.456, 8.067], [0.328, 6.162, 5.302], [9.141, 1.09, 8.629], [9.542, 6.713, 6.18], [8.613, 9.505, 12.262], [3.537, 4.511, 7.395], [4.979, 0.941, 9.687], [4.464, 1.863, 12.038], [9.63, 5.127, 9.501], [3.166, 1.264, 7.786], [1.465, 8.93, 7.427], [0.279, 3.943, 13.786], [3.557, 7.599, 10.84], [2.218, 7.992, 5.102], [9.322, 1.555, 12.372], [5.706, 1.674, 10.953], [8.254, 5.712, 6.066], [0.641, 3.809, 11.076], [6.946, 0.243, 7.003], [1.341, 3.84, 12.539], [9.873, 8.78, 23.494], [2.869, 2.282, 21.925], [8.118, 4.686, 23.921], [8.122, 0.872, 22.406], [9.867, 2.284, 21.922], [4.62, 0.872, 22.409], [2.791, 7.604, 19.751], [8.172, 1.109, 20.356], [2.87, 7.53, 21.909], [1.121, 9.924, 23.926], [6.9, 6.664, 17.967], [8.124, 9.928, 23.927], [9.871, 5.003, 22.106], [6.372, 8.781, 23.498], [6.37, 10.257, 22.117], [1.123, 6.118, 22.389], [2.744, 3.92, 18.128], [8.148, 6.151, 20.234], [4.618, 9.928, 23.932], [5.634, 9.079, 18.831], [9.876, 7.53, 21.906], [2.872, 3.536, 23.507], [6.37, 3.539, 23.502], [8.119, 2.242, 23.878], [2.888, 2.549, 19.716], [9.869, 3.536, 23.504], [9.872, 10.257, 22.11], [10.131, 1.065, 18.207], [6.487, 7.635, 19.71], [4.577, 0.049, 18.169], [4.622, 2.24, 23.882], [0.999, 3.56, 19.819], [8.155, 5.092, 18.365], [1.121, 0.871, 22.404], [1.096, 5.08, 18.428], [1.146, 6.273, 20.225], [1.121, 7.482, 23.865], [9.752, 7.663, 19.875], [1.121, 4.68, 23.922], [9.957, 4.566, 15.644], [3.099, 9.391, 18.995], [10.213, 6.872, 15.118], [6.371, 5.004, 22.101], [8.124, 7.488, 23.86], [6.366, 2.283, 21.922], [2.873, 5.0, 22.108], [1.249, 10.421, 18.561], [8.122, 6.121, 22.387], [9.834, 6.528, 18.164], [4.622, 4.685, 23.923], [6.819, 3.841, 17.253], [2.871, 8.779, 23.497], [8.939, 2.699, 15.499], [7.085, 2.046, 16.354], [1.117, 2.237, 23.879], [4.584, 6.699, 20.195], [7.846, 7.984, 14.44], [6.494, 0.872, 14.882], [6.373, 7.533, 21.908], [8.079, 3.494, 19.607], [2.79, 1.263, 18.228], [1.18, 1.098, 20.304], [6.563, 1.107, 18.04], [1.584, 8.71, 14.402], [4.624, 7.487, 23.86], [2.422, 6.713, 17.99], [6.504, 2.165, 19.808], [2.871, 10.255, 22.113], [4.877, 2.318, 16.364], [4.645, 1.167, 20.223], [4.621, 6.119, 22.387], [9.835, 2.264, 19.72], [2.643, 4.771, 12.71], [10.33, 1.696, 14.16], [4.146, 9.971, 16.369], [4.629, 4.352, 14.536], [0.989, 9.21, 16.809], [9.87, 4.029, 17.71], [6.929, 9.724, 13.667], [1.425, 7.251, 12.143], [1.229, 5.117, 16.29], [1.862, 2.289, 12.717], [9.972, 7.974, 13.124], [4.162, 0.684, 14.785], [8.552, 7.595, 16.291], [8.28, 5.591, 16.131], [3.243, 8.394, 13.033], [4.642, 4.203, 17.121], [2.821, 10.486, 12.862], [4.922, 3.424, 19.12], [1.875, 7.135, 15.952], [0.823, 8.835, 19.711], [1.657, 0.847, 15.195]]}, "structure_after_r2SCAN": {"cell_angstrom": [10.5, 10.5, 29.0], "elements": "O O Si O Si O Si O O O O Si O Si O O Si O O O O O O Si O O O O Si O O O Si Si Si O O Si O O Si O Si O O Si Si O O Si O Si Si O Si Si O O O O O O O O O O O Si O O Si Si Hf O O Hf O Hf Hf O O O O O O Hf O Hf O O O O O Hf Hf O Hf Hf O O Hf Hf O O Hf Hf Hf O O Hf O Hf O O O O O O Hf Hf O O O Hf O Hf O O O O O O O O O O O O Hf O O O Hf Hf O Tm O O O O Tm O O O Tm Tm Po O Tm Po O O Tm O O", "tags": "111000110001001010101111110011110111101001001100010100001011100110110101222222112212222211212222122111211211212111222212121211211121111121121121111111111111111111111", "positions_angstrom": [[3.579, 6.449, 14.336], [2.564, 5.464, 9.945], [8.745, 6.244, 10.282], [10.055, 2.446, 8.865], [4.059, 4.326, 5.914], [10.076, 6.903, 7.706], [2.088, 6.825, 10.661], [6.388, 2.983, 10.338], [9.13, 8.247, 5.828], [6.52, 6.773, 7.669], [8.006, 0.011, 5.76], [4.957, 6.572, 10.634], [5.602, 4.932, 5.849], [1.937, 6.441, 5.607], [1.144, 7.616, 9.64], [5.473, 0.71, 6.497], [4.173, 5.195, 13.468], [7.048, 4.171, 7.901], [6.98, 0.687, 11.6], [9.766, 10.467, 7.613], [9.007, 0.289, 9.996], [5.828, 7.817, 10.024], [2.572, 0.85, 10.346], [3.593, 1.515, 9.287], [3.562, 3.104, 9.581], [9.314, 6.648, 11.695], [3.003, 5.303, 5.069], [2.064, 6.485, 7.232], [8.636, 0.363, 11.544], [7.415, 5.311, 10.435], [1.31, 3.978, 8.415], [4.977, 6.103, 12.212], [3.913, 1.186, 6.341], [1.26, 9.64, 15.275], [6.508, 4.37, 9.504], [5.116, 9.274, 13.509], [10.266, 9.837, 14.628], [9.46, 9.825, 6.123], [5.111, 5.281, 9.622], [7.665, 1.368, 7.954], [1.809, 9.397, 5.864], [8.246, 7.557, 9.403], [6.841, 5.403, 6.846], [6.835, 9.361, 7.873], [8.712, 8.344, 19.434], [0.139, 3.812, 9.516], [6.793, 7.977, 8.728], [0.389, 10.054, 5.339], [3.007, 0.001, 5.631], [3.005, 1.038, 11.896], [3.948, 2.685, 5.622], [2.821, 4.331, 8.811], [1.074, 7.456, 8.067], [0.328, 6.162, 5.302], [9.141, 1.09, 8.629], [9.542, 6.713, 6.18], [8.763, 9.407, 12.237], [3.537, 4.511, 7.395], [5.078, 0.915, 9.609], [4.561, 1.649, 12.006], [9.71, 5.122, 9.532], [3.166, 1.264, 7.786], [1.465, 8.93, 7.427], [0.504, 3.75, 13.692], [3.58, 7.526, 10.718], [2.218, 7.992, 5.102], [9.47, 1.439, 12.346], [5.812, 1.579, 10.914], [8.254, 5.712, 6.066], [0.786, 3.705, 11.022], [6.946, 0.243, 7.003], [1.549, 3.67, 12.447], [10.366, 8.363, 23.337], [3.362, 1.865, 21.768], [8.611, 4.269, 23.763], [8.614, 0.455, 22.248], [10.36, 1.868, 21.765], [5.113, 0.455, 22.251], [3.27, 7.202, 19.596], [8.638, 0.716, 20.178], [3.362, 7.113, 21.751], [1.614, 9.507, 23.769], [7.321, 6.29, 17.852], [8.617, 9.512, 23.769], [10.364, 4.586, 21.949], [6.864, 8.364, 23.341], [6.862, 9.84, 21.959], [1.615, 5.701, 22.231], [3.204, 3.544, 17.972], [8.633, 5.782, 20.091], [5.11, 9.511, 23.774], [6.15, 8.696, 18.639], [10.369, 7.114, 21.749], [3.364, 3.119, 23.349], [6.863, 3.122, 23.344], [8.611, 1.826, 23.72], [3.366, 2.172, 19.585], [10.362, 3.12, 23.347], [10.365, 9.84, 21.953], [10.631, 0.706, 18.066], [6.97, 7.282, 19.584], [5.052, -0.339, 18.051], [5.115, 1.824, 23.725], [1.485, 3.169, 19.683], [8.599, 4.707, 18.278], [1.614, 0.454, 22.247], [1.553, 4.68, 18.288], [1.624, 5.871, 20.068], [1.614, 7.065, 23.707], [10.26, 7.282, 19.722], [1.614, 4.263, 23.765], [10.306, 4.274, 15.557], [3.581, 8.969, 18.797], [10.517, 6.583, 15.066], [6.864, 4.587, 21.943], [8.616, 7.071, 23.702], [6.859, 1.866, 21.764], [3.365, 4.584, 21.951], [1.735, 10.053, 18.456], [8.614, 5.704, 22.229], [10.303, 6.17, 17.996], [5.115, 4.268, 23.765], [7.214, 3.512, 17.254], [3.363, 8.362, 23.339], [9.277, 2.419, 15.404], [7.411, 1.789, 16.174], [1.609, 1.82, 23.722], [5.073, 6.312, 20.026], [8.124, 7.728, 14.488], [6.789, 0.635, 14.728], [6.866, 7.117, 21.75], [8.545, 3.126, 19.536], [3.267, 0.894, 18.101], [1.66, 0.708, 20.165], [6.979, 0.783, 17.841], [1.868, 8.446, 14.353], [5.117, 7.07, 23.702], [2.892, 6.304, 17.845], [6.989, 1.786, 19.655], [3.364, 9.838, 21.955], [5.27, 2.158, 16.183], [5.143, 0.758, 20.056], [5.114, 5.703, 22.23], [10.308, 1.895, 19.57], [2.88, 4.553, 12.616], [10.639, 1.436, 14.034], [4.617, 9.733, 16.219], [4.972, 4.192, 14.367], [1.306, 8.89, 16.731], [10.287, 3.654, 17.638], [7.119, 9.392, 13.651], [1.529, 7.049, 12.127], [1.609, 4.761, 16.16], [2.002, 2.092, 12.643], [10.169, 7.829, 13.159], [4.397, 0.517, 14.698], [8.877, 7.232, 16.295], [8.618, 5.242, 16.041], [3.464, 8.16, 12.948], [5.078, 3.953, 17.106], [2.873, 10.229, 12.734], [5.346, 3.096, 19.057], [2.134, 6.834, 15.88], [1.336, 8.448, 19.606], [2.001, 0.571, 15.174]]}, "notes_on_the_results": {"known_limit": "Where our DFT code holds a lanthanide's 4f shell in the core, it uses pslibrary's PAW files with an added f projector. That projector was set by agreement with VASP, so a repeat in VASP isn't wholly independent. "}, "run_times": ["melt and quench of 2 cells with the learned potential PET-MAD, 64 runs (165 atoms): 2,279 to 7,648 s each on 4 vCPUs (AMD EPYC, Intel Xeon).", "r²SCAN relaxation in our DFT code, 127 runs (165 atoms): 363 to 1,879 s each on 16 vCPUs (AMD EPYC, Intel Xeon).", "HSE06 single point in our DFT code, 4 runs (165 atoms): 775 to 1,304 s each on 16 vCPUs (AMD EPYC, Intel Xeon)."]}